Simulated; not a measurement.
{"formula": "U2Ru2Sn", "space_group": "P4/mbm", "property": "electron–phonon coupling and superconductivity", "method": {"name": "An attempt at harmonic phonons and their coupling to the electrons by linear response in r²SCAN, without spin–orbit coupling", "program": "dft", "known_error": "In our tests, several metals that have been made had an imaginary phonon in PBEsol, and of the 48 that didn't, three had one in r²SCAN. None of those had U or a heavier element."}, "notes": ["The run wasn't on the structure given, but on the one to which it relaxes again in r²SCAN without moments.", "The remaining notes are on the crystal's structure and ground state.", "A partly filled 5f shell has several states in r²SCAN, and a calculation can end in one that is up to 0.1 eV per atom above the lowest, with another gap and another ranking of the magnetic orders. In our tests, r²SCAN's volumes for metals with moments on uranium ran from 4% too small to 7% too large.", "DFT can miss strong correlation in the 5f bands of uranium, so the real states at the Fermi level may be quite different.", "r²SCAN can give a metal moments that are too large, or that the real one lacks, and can choose the wrong order."], "caution": "The crystal's structure or ground state is in some doubt; see the notes after the results.", "values": {"electron_phonon_coupling_lambda": null, "superconducting_temperature_K": null}, "structure": {"cell": {"a": 7.533, "c": 3.559}, "sites": [["U", "4g", 0.1644, 0.6644, 0], ["Ru", "4h", 0.3573, 0.8573, 0.5], ["Sn", "2b", 0, 0, 0.5]], "relaxed_in": "r²SCAN", "starting_structure": "a calculated one from the Materials Project"}, "ground_state": {"method": "r²SCAN", "program": "dft", "energy_above_hull_meV_per_atom": 14, "magnetic_order": "ferromagnetic"}, "notes_on_the_results": {"notes": ["No value is given. The ground state has moments, which a run in PBEsol didn't keep, and this calculation is of the crystal without them. r²SCAN treats the f electrons of U as ordinary band electrons, which is wrong where they are nearly localised.", "In r²SCAN it has an imaginary harmonic phonon, of 3.3i meV at q = (0, 0, 0.5) in the reciprocal axes of the cell that is given. The crystal may distort, or be held by its atoms' own motion, or the functional may be wrong. A mode this small can also come from too few k-points. In that phonon, Ru has 63% of the atoms' mean square displacement and U 37%. That displacement is 63% along c and 37% in the plane of a and b. Of the mean square motion between Ru and its nearest neighbours (U, Sn and Ru), 1% is along the bonds and the rest across them.", "The remaining notes are on the crystal's structure and ground state.", "The ground state's moments on uranium are the spins alone, without the orbital moments that spin–orbit coupling brings. The real moments on uranium, and their order, may be quite different, and in many such metals they vanish.", "Spin–orbit coupling takes the ground state's density of states at the Fermi level from 0.97 to 1.20 per eV per atom. So large a change may come from a sharp peak, and is then unreliable."]}, "run_times": {"this_property": ["r²SCAN single point, 2 runs (10 atoms): 10 s (63 k-points) and 24 s (448 k-points) on 4 vCPUs (Intel Xeon).", "r²SCAN relaxation (10 atoms, 192 k-points, 8 steps): 41 s on 16 vCPUs (AMD EPYC).", "r²SCAN DFPT electron–phonon coupling with its ground state, Boltzmann resistivity and Eliashberg equations, stopped early after an imaginary phonon (10 atoms, 216 k-points, 8-point q-mesh): 6.3 min on 60 vCPUs (Intel Xeon).", "Together these used 6.5 vCPU-hours."]}}